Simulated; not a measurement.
{"formula": "TlSrUBr6", "space_group": "P-31c", "property": "effective masses", "method": {"name": "r²SCAN+U without spin–orbit coupling or phonons, as the bare bands' conductivity masses, averaged over each edge's carriers at 300 K", "program": "The DFT code and BoltzTraP2 26.3.1"}, "notes": ["A carrier's mass is the harmonic mean over directions.", "The distance to the next band is the least at one k-point, among the states within 0.1 eV of the edge.", "A density-of-states mass is that of one band with both spins which would hold as many carriers.", "The moments are held in their order, which a real crystal may have lost at 300 K. Another order, even of nearly the same energy, can halve or double a heavy mass.", "Values are capped at 50 mₑ. A heavier mass is only rough, and the interpolation's noise can make it far too light.", "These masses can depend strongly on the U, and with the same U two codes differed by a quarter in one of our tests. Real carriers in such a crystal may hop as small polarons, which are left out.", "In reality an actinide's 5f bands are much changed by spin–orbit coupling and by correlation, which are left out, so the figures for any edge that is made of them are only a rough guide.", "Coordinates of k are in the reciprocal axes of the conventional cell.", "The remaining notes are on the crystal's structure and ground state.", "The ground state's moments on uranium are the spins alone, without the orbital moments that spin–orbit coupling brings. The real moments on uranium, and their order, may be quite different, or they may vanish.", "In our tests on UO₂, CeO₂ and CeF₃, the gap in r²SCAN+U was about 1 to 3 eV too narrow (against the measured gaps in Chen and Kaltsoyannis, J. Phys. Chem. C 126, 11426, 2022; Lukens et al., Chemical Science, 2023; and Itoh et al., Journal of Luminescence, 2009).", "With spin–orbit coupling a gap in r²SCAN+U is usually too narrow, so it needn't be nearer the real one than the gap without.", "r²SCAN+U can choose the wrong magnetic order, or give one to a crystal that really has none."], "caution": "Some of these results are doubtful; see the notes after them.", "structure": {"cell": {"a": 7.793, "c": 13.813}, "sites": [["Tl", "2b", 0, 0, 0], ["Sr", "2c", "1/3", "2/3", 0.25], ["U", "2d", "2/3", "1/3", 0.25], ["Br", "12i", 0.012, 0.3693, 0.6298]], "relaxed_in": "r²SCAN+U (U = 1 eV on uranium)", "starting_structure": "a calculated one from the Alexandria database"}, "values": {"electron_mass_mₑ": 2.7, "electron_masses_by_direction_mₑ": {"in the ab plane": 2.4, "along c": 3.3}, "electron_density_of_states_mass_mₑ": 2.7, "effective_density_of_conduction_states_at_300_K_per_cm3": 1.1e+20, "conduction_bottom_at": "M", "distance_to_the_next_conduction_band_of_its_spin_eV": 0.0, "distance_to_the_conduction_bottom_of_the_other_spin_eV": 0.35, "hole_mass_mₑ": "over 50", "hole_masses_by_direction_mₑ": {"in the ab plane": "over 50", "along c": "over 50"}, "hole_density_of_states_mass_mₑ": 28, "effective_density_of_valence_states_at_300_K_per_cm3": 3.8e+21, "valence_top_at": "near k = (0.67, −0.33, 0.19)", "distance_to_the_next_valence_band_of_its_spin_eV": 0.0, "distance_to_the_valence_top_of_the_other_spin_eV": 1.85}, "ground_state": {"method": "r²SCAN+U", "program": "dft", "energy_above_hull_meV_per_atom": 38, "magnetic_order": "ferromagnetic", "kind_of_order_is_decided_in_this_method": false}, "notes_on_the_results": {"notes": ["The valence band comes within 0.02 eV of its top at M too.", "Holes, whose edge lies at a point near k = (0.67, −0.33, 0.19): 270 mₑ in the ab plane and 160 along c, with a harmonic mean of 220. Their band comes within 0.02 eV of that edge at M, where the gap counts as direct. Their density-of-states mass, that of one band with both spins which would hold as many carriers as all their valleys do, is 28.2 mₑ. At the edge's own wavevector, the next band of its spin lies 0.02 eV lower. Among the states within 0.1 eV of the edge, that vertical distance falls to zero. The other spin's edge lies about 1.85 eV lower.", "The remaining notes are on the crystal's structure and ground state.", "The magnetic order is undecided, since the lowest states are too close to rank with confidence. The spins lie 7.8 Å or more apart and hardly couple, so they would be paramagnetic at all but the lowest temperatures.", "The gap depends on the order: in r²SCAN+U and on the same k-points, another state, with opposed spins and no net moment, has a gap that is 0.08 eV wider."], "on_the_method": {"known_error": "We have no test on magnets or on bands as narrow as its holes', whose masses depend strongly on the functional and the U, and whose real carriers often hop as small polarons."}}, "run_times": {"this_property": ["r²SCAN+U single point with band energies, 5 runs (18 atoms, 75 k-points, spin-polarised): from 38 s (bands at 12 k-points) to 4.4 min (bands at 320 k-points) on 16 vCPUs (Intel Xeon), summing to 13 min.", "BoltzTraP2, band interpolation and Boltzmann transport (18 atoms, 20 bands, 217 irreducible k-points): 3 s on 4 vCPUs (AMD EPYC).", "Together these used 3.4 vCPU-hours."]}}